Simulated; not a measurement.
{"formula": "NbCrGaC", "space_group": "P-3m1", "property": "magnetic moments under pressure", "method": {"name": "r²SCAN, from cells of slightly less and more volume with the shape and atoms relaxed, at 0 K", "program": "dft", "known_error": "In our tests of r²SCAN on three strongly magnetic metals, the net moment's fall with pressure was within 12% of the measured one in two of them, but three times too small in YFe₂, and in 29 crystals whose d ln m/d ln V was 1 or more, another meta-GGA found no magnetic order in half, and typically differed by a factor of two in the rest."}, "notes": ["The remaining notes are on the crystal's structure and ground state.", "r²SCAN puts the magnetic metals Cr, Fe and Co too low in energy beside many of their compounds, so one that has been made can seem unstable, most of all where that element is among its competing phases.", "r²SCAN can give a metal moments that are too large, or that the real one lacks, and can choose the wrong order."], "values": {"log_moment_slope_with_log_volume": 1.19, "hydrostatic_bulk_modulus_GPa": 156}, "structure": {"cell": {"a": 3.075, "c": 13.09}, "sites": [["Nb", "2d", "1/3", "2/3", 0.0954], ["Cr", "2d", "1/3", "2/3", 0.4244], ["Ga", "2d", "1/3", "2/3", 0.7351], ["C", "1a", 0, 0, 0], ["C", "1b", 0, 0, 0.5]], "relaxed_in": "r²SCAN", "starting_structure": "a calculated one from the Open Quantum Materials Database"}, "ground_state": {"method": "r²SCAN", "program": "dft", "energy_above_hull_meV_per_atom": 55, "magnetic_order": "antiferromagnetic"}, "notes_on_the_results": {"notes": ["With 2% less and more volume (steps of 0.02 in ln V), and the shape and atoms relaxed, in the same magnetic order, the pressure changes by +3.26 and −2.98 GPa, which is a bulk modulus of 156 GPa. Each 1% of volume changes a by 0.30% and c by 0.41%.", "The integral of the spin density's size, which is 0.68 μB per atom, changes by −2.42% when squeezed and by +2.33% when stretched, so d ln m/d ln V is 1.19."]}, "run_times": {"this_property": ["r²SCAN relaxation in a fixed cell, 5 runs (8 atoms, 972 k-points, spin-polarised): from 22 s (2 steps) to 52 s (4 steps) on 16 vCPUs (Intel Xeon), summing to 3.0 min."]}}